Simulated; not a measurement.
{"conductor": "Nb3Al (A15)", "space_group": "Pm-3n (223)", "shape": "a free-standing (100) film with both faces ending in Al and Nb", "atoms_in_the_bare_cut's_repeat": "Al5Nb14", "nominal_thickness_nm_at_r²SCAN's_lattice": 1.24, "series": ["The (100) films of Nb3Al (A15) with both faces ending in Al and Nb", "Conductors' bare films of about 1.15 nm in thickness"], "about": "The ballistic conductance counts the channels that are open along the current, with the atoms at rest. It's the most that this perfect periodic structure could pass, with ideal contacts, and isn't a resistivity: a real line conducts far less once it's longer than a mean free path, and roughness can scatter its surface's states most.", "method": "Plane-wave PAW DFT in VASP, in r²SCAN, PBEsol, RPBE and PBEsol+SOC, at 450 eV, with the datasets Al and Nb_pv, about 15 Å of vacuum and no dipole correction. The structure is r²SCAN's, and in PBEsol and RPBE it's scaled evenly to that method's own bulk volume, without being relaxed again. PBEsol+SOC adds spin–orbit coupling to PBEsol's converged potential, without further self-consistency. The self-consistent run, which gives the work function, has a Gaussian smearing of 0.06 eV, and k-points that span 60 Å or more. In its fixed potential we took the bands and their slopes at 81 k-points in r²SCAN. Our own script then continued each level linearly across its cell of that mesh, found the chemical potential at 300 K, and averaged the number of open channels over the electrons' energies. The bulk's values are calculated likewise, along the same direction. The nominal thickness is that of a layer that holds the conductor's atoms at the bulk's mean volume for an atom. The excess energy is at 0 K, over as much of the bulk crystal as its atoms make, with the rest as Al metal. That is a lower bound, as the conductor may form a richer compound before it can stand beside that element. 1 fΩ m² is 10⁻¹⁵ Ω m², and one quantum is 77.5 µS.", "structure_found_by": "It's a flat cut through the crystal. It keeps r²SCAN's bulk lattice along its plane, in the shortest repeat. PBEsol relaxed all its atoms, both as cut and from a shaken start with no symmetry. The shaken one ended no lower, to within 7 meV, so r²SCAN then relaxed the other. Longer repeats and other packings weren't searched, so it needn't be the lowest form, and a real film might reconstruct or break up. r²SCAN's relaxation has 0.1 eV of smearing, and k-points that span 40 Å or more. With those it also tried a start with parallel moments and one with mixed signs. The cell is 0.009 eV lower with moments, so it was relaxed again with them, and the other methods start from those. Each method's final run also started from larger moments, whose state is taken, with no further relaxation, if it's over 3 meV lower. Another magnetic order may be lower still.", "tests": "Our sums gave free electrons' exact conductance within 1% in one, two and three dimensions, but they can miscount at a node or a small gap, usually upwards, unless the mesh there is very fine. Several metals' bulk conductances are within about 1% of those that a second code, our DFT code, gave by another method, and CoSi's and CuAl2's within 3%. A finer mesh moved most tested bulks' by at most about 1%. In seven films, of Cu, Ru, Mo, NiAl, MoP, CoSi and NbAs, a cutoff of 600 eV, 5 Å more vacuum, denser k-points or a finer mesh for the bands moved r²SCAN's conductance by at most 1.1%, its excess energy by 0.4% and its work function by 0.03 eV (0.7%). ", "lab_check": "The conductance hasn't been checked against measurements. The work functions missed our check, on 24 clean faces of ten elements, in films of 1.5 nm or more, against Derry, Kern and Worth's recommended values (as arXiv:1902.07811 quotes them). On average r²SCAN's were 0.28 eV (5.9%) off, PBEsol's 0.20 eV (4.2%) and RPBE's 0.41 eV (8.7%), mostly too low, where our mark was 5%. Their changes between faces were 38 to 43% off, against a mark of 35%, though about 89% had the right sign.", "doubts": ["Some of these results are doubtful; see the notes after them."], "results": {"r²SCAN": {"ballistic_conductance_along": {"[010]": {"in_quanta_of_2e2_over_h_per_nm_of_width": 7.82, "per_area_of_the_cross_section_per_fOhm_m2": 0.49, "the_bulk's_per_fOhm_m2": 0.964, "over_the_bulk's": 0.508, "quanta_with_the_chemical_potential_shifted_by_eV": {"-0.2": 7.65, "-0.1": 8.62, "+0.1": 7.93, "+0.2": 8.43}, "percent_in_the_up_spin": 57, "conductivity_over_the_bulk's_if_all_states_had_one_lifetime": 0.429}, "[001]": {"in_quanta_of_2e2_over_h_per_nm_of_width": 7.97, "per_area_of_the_cross_section_per_fOhm_m2": 0.499, "the_bulk's_per_fOhm_m2": 0.964, "over_the_bulk's": 0.518, "quanta_with_the_chemical_potential_shifted_by_eV": {"-0.2": 8.35, "-0.1": 9.01, "+0.1": 7.74, "+0.2": 7.75}, "percent_in_the_up_spin": 55, "conductivity_over_the_bulk's_if_all_states_had_one_lifetime": 0.468}}, "density_of_states_at_the_chemical_potential_per_eV_and_atom_of_the_conductor": 1.04, "the_bulk's_density_of_states": 1.75, "work_function_eV": 4.2, "excess_energy_eV_per_atom": 0.35, "excess_energy_per_nominal_surface_J_m2": 1.97, "moments_in_the_atoms'_spheres_muB": {"least": -0.15, "most": 0.22, "sum": 0.16}}, "PBEsol": {"lengths_scaled_by": 0.9917, "ballistic_conductance_along": {"[010]": {"in_quanta_of_2e2_over_h_per_nm_of_width": 8.71, "per_area_of_the_cross_section_per_fOhm_m2": 0.551, "the_bulk's_per_fOhm_m2": 0.967, "over_the_bulk's": 0.569, "quanta_with_the_chemical_potential_shifted_by_eV": {"-0.2": 8.35, "-0.1": 9.0, "+0.1": 8.75, "+0.2": 9.31}, "conductivity_over_the_bulk's_if_all_states_had_one_lifetime": 0.434}, "[001]": {"in_quanta_of_2e2_over_h_per_nm_of_width": 8.49, "per_area_of_the_cross_section_per_fOhm_m2": 0.537, "the_bulk's_per_fOhm_m2": 0.967, "over_the_bulk's": 0.555, "quanta_with_the_chemical_potential_shifted_by_eV": {"-0.2": 8.67, "-0.1": 9.4, "+0.1": 7.89, "+0.2": 9.6}, "conductivity_over_the_bulk's_if_all_states_had_one_lifetime": 0.421}}, "density_of_states_at_the_chemical_potential_per_eV_and_atom_of_the_conductor": 1.31, "the_bulk's_density_of_states": 1.7, "work_function_eV": 4.27, "excess_energy_eV_per_atom": 0.365, "excess_energy_per_nominal_surface_J_m2": 2.08, "moments_in_the_atoms'_spheres_muB": "none"}, "RPBE": {"lengths_scaled_by": 1.0073, "ballistic_conductance_along": {"[010]": {"in_quanta_of_2e2_over_h_per_nm_of_width": 8.3, "per_area_of_the_cross_section_per_fOhm_m2": 0.517, "the_bulk's_per_fOhm_m2": 0.961, "over_the_bulk's": 0.538, "quanta_with_the_chemical_potential_shifted_by_eV": {"-0.2": 8.19, "-0.1": 8.76, "+0.1": 8.47, "+0.2": 8.66}, "conductivity_over_the_bulk's_if_all_states_had_one_lifetime": 0.422}, "[001]": {"in_quanta_of_2e2_over_h_per_nm_of_width": 8.0, "per_area_of_the_cross_section_per_fOhm_m2": 0.498, "the_bulk's_per_fOhm_m2": 0.961, "over_the_bulk's": 0.518, "quanta_with_the_chemical_potential_shifted_by_eV": {"-0.2": 8.47, "-0.1": 9.05, "+0.1": 7.76, "+0.2": 8.49}, "conductivity_over_the_bulk's_if_all_states_had_one_lifetime": 0.399}}, "density_of_states_at_the_chemical_potential_per_eV_and_atom_of_the_conductor": 1.34, "the_bulk's_density_of_states": 1.91, "work_function_eV": 4.04, "excess_energy_eV_per_atom": 0.312, "excess_energy_per_nominal_surface_J_m2": 1.73, "moments_in_the_atoms'_spheres_muB": "none"}, "PBEsol+SOC": {"lengths_scaled_by": 0.9917, "ballistic_conductance_along": {"[010]": {"in_quanta_of_2e2_over_h_per_nm_of_width": 7.78, "per_area_of_the_cross_section_per_fOhm_m2": 0.491, "the_bulk's_per_fOhm_m2": 0.904, "over_the_bulk's": 0.544, "quanta_with_the_chemical_potential_shifted_by_eV": {"-0.2": 8.12, "-0.1": 8.4, "+0.1": 7.86, "+0.2": 8.43}, "conductivity_over_the_bulk's_if_all_states_had_one_lifetime": 0.387}, "[001]": {"in_quanta_of_2e2_over_h_per_nm_of_width": 7.41, "per_area_of_the_cross_section_per_fOhm_m2": 0.468, "the_bulk's_per_fOhm_m2": 0.904, "over_the_bulk's": 0.518, "quanta_with_the_chemical_potential_shifted_by_eV": {"-0.2": 8.57, "-0.1": 8.6, "+0.1": 7.12, "+0.2": 8.63}, "conductivity_over_the_bulk's_if_all_states_had_one_lifetime": 0.36}}, "density_of_states_at_the_chemical_potential_per_eV_and_atom_of_the_conductor": 1.33, "the_bulk's_density_of_states": 1.67}}, "agreement_on_the_conductance_per_area": {"[010]": {"range_across_methods_as_percent_of_their_mean": 12, "it_is": "below the bulk's in every method"}, "[001]": {"range_across_methods_as_percent_of_their_mean": 14, "it_is": "below the bulk's in every method"}}, "inside_the_film": {"about": "In r²SCAN. The shares of the conductance along [010] weigh each state by its projections on the atoms' spheres, which favour d orbitals.", "layers": 9, "spacings_of_the_top_layers_in_the_bulk_and_here_A": [[1.301, 1.053], [1.301, 1.417], [1.301, 1.329]], "percent_of_the_conductance_by_layer_from_the_top": [["AlNb2", 12.5], ["Nb", 6.8], ["AlNb2", 14.6], ["Nb", 8.0], ["AlNb2", 16.3], ["Nb", 8.0], ["AlNb2", 14.6], ["Nb", 6.8], ["AlNb2", 12.5]]}, "structure_in_r²SCAN": {"repeat_A": [[5.2049, 0.0, 0.0], [0.0, 5.2049, 0.0]], "currents'_directions": {"[010]": [1.0, 0.0, 0.0], "[001]": [0.0, 1.0, 0.0]}, "atoms_A": [["Nb", 2.602, 3.874, 7.676], ["Nb", 2.602, 1.331, 7.676], ["Al", 0.0, 0.0, 7.547], ["Nb", 0.0, 2.602, 8.686], ["Nb", 1.304, 0.0, 10.075], ["Nb", 3.901, 0.0, 10.075], ["Al", 2.602, 2.602, 10.16], ["Nb", 0.0, 2.602, 11.432], ["Nb", 2.602, 3.903, 12.7], ["Nb", 2.602, 1.302, 12.7], ["Al", 0.0, 0.0, 12.7], ["Nb", 0.0, 2.602, 13.968], ["Nb", 1.304, 0.0, 15.325], ["Nb", 3.901, 0.0, 15.325], ["Al", 2.602, 2.602, 15.24], ["Nb", 0.0, 2.602, 16.714], ["Nb", 2.602, 3.874, 17.724], ["Nb", 2.602, 1.331, 17.724], ["Al", 0.0, 0.0, 17.853]], "their_moments_muB": [0.2, 0.2, -0.01, -0.11, -0.02, -0.02, 0.0, -0.02, -0.07, -0.07, 0.0, -0.02, -0.02, -0.02, 0.0, -0.11, 0.2, 0.2, -0.01]}, "notes_on_the_results": {"doubts": ["It has moments in r²SCAN, unlike the bulk in these runs. r²SCAN tends to overestimate a metal's moments, so they may be too large or spurious.", "The methods differ by over half on the largest moment, which is part of their spread."]}, "run_times": ["r²SCAN relaxation of a bulk crystal, in VASP, 4 runs (1 to 8 atoms): 12 to 96 s each on 16 vCPUs (AMD EPYC).", "r²SCAN bands of a bulk crystal, in VASP (8 atoms): 322 s on 32 vCPUs (AMD EPYC).", "PBEsol relaxation of a bulk crystal, in VASP, 4 runs (1 to 8 atoms): 6 to 52 s each on 16 vCPUs (AMD EPYC).", "PBEsol bands of a bulk crystal, in VASP (8 atoms): 122 s on 32 vCPUs (Intel Xeon).", "RPBE relaxation of a bulk crystal, in VASP, 4 runs (1 to 8 atoms): 6 to 53 s each on 16 vCPUs (AMD EPYC).", "RPBE bands of a bulk crystal, in VASP (8 atoms): 113 s on 32 vCPUs (AMD EPYC).", "PBEsol bands with spin–orbit coupling of a bulk crystal, in VASP (8 atoms): 656 s on 32 vCPUs (AMD EPYC).", "PBEsol relaxation of a film, in VASP, 2 runs (19 atoms): 360 to 595 s each on 32 vCPUs (AMD EPYC, Intel Xeon).", "r²SCAN relaxation of a film, in VASP, 2 runs (19 atoms): 586 to 1,333 s each on 32 vCPUs (AMD EPYC).", "r²SCAN single point of a film, in VASP, 3 runs (19 atoms): 1,091 to 1,454 s each on 32 vCPUs (AMD EPYC, Intel Xeon).", "r²SCAN bands of a film, in VASP (19 atoms): 6,275 s on 32 vCPUs (AMD EPYC).", "r²SCAN single point of a bulk crystal, in VASP, 2 runs (1 to 8 atoms): 20 to 197 s each on 16 vCPUs (AMD EPYC).", "PBEsol bands of a film, in VASP (19 atoms): 1,728 s on 32 vCPUs (AMD EPYC).", "PBEsol single point of a film, in VASP (19 atoms): 678 s on 32 vCPUs (AMD EPYC).", "PBEsol single point of a bulk crystal, in VASP, 2 runs (1 to 8 atoms): 5 to 129 s each on 16 vCPUs (AMD EPYC).", "RPBE bands of a film, in VASP (19 atoms): 3,413 s on 32 vCPUs (AMD EPYC).", "RPBE single point of a film, in VASP (19 atoms): 776 s on 32 vCPUs (AMD EPYC).", "RPBE single point of a bulk crystal, in VASP, 2 runs (1 to 8 atoms): 37 to 91 s each on 16 vCPUs (AMD EPYC).", "PBEsol bands with spin–orbit coupling of a film, in VASP (19 atoms): 4,936 s on 32 vCPUs (AMD EPYC)."]}